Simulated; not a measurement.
{"formula": "CuAl2(P2O7)2", "space_group": "P2_1/c", "property": "Bader charges", "method": {"name": "r²SCAN+U (U = 3 eV on Cu), with Bader's analysis of the density", "program": "our DFT code", "known_error": "In our tests on over 100 crystals, our DFT code's and VASP's mean charges of an element differed by 0.01 e in the median, and by about 0.3 e at most, in perchlorates, where our DFT code's match a calculation with all the electrons."}, "notes": ["Sites are numbered by element in the order of the structure's list, and are given only where an element's atoms differ by 0.05 e or more.", "A Bader charge is not an oxidation state: in a salt it's usually smaller, and in an alloy it also counts how the atoms share the space.", "Our own script averages the atoms' charges, and gives any maximum of the density on a bond between two like atoms of a non-metal or metalloid to those atoms.", "The remaining notes are on the crystal's structure and ground state.", "In our tests on ten oxides and oxychlorides of divalent Cu, the gap in r²SCAN with a U missed measured ones by 0.4 eV on average, and was from 1.0 too narrow to 0.4 too wide.", "r²SCAN+U can choose the wrong magnetic order, or give one to a crystal that really has none."], "caution": "The crystal's structure or ground state is in some doubt; see the notes after the results.", "values": {"mean_charges_e": {"Cu": 1.28, "Al": 2.63, "P": 3.92, "O": -1.59}, "charges_of_unlike_sites_e": {"O1": -1.61, "O2": -1.52, "O3": -1.61, "O4": -1.54, "O5": -1.6, "O6": -1.61, "O7": -1.61}, "mean_basin_volumes_Å3": {"Cu": 12.7, "Al": 3.2, "P": 2.7, "O": 15.3}}, "structure": {"cell": {"a": 6.464, "b": 5.048, "c": 16.336, "beta": 110.77}, "sites": [["Cu", "2a", 0, 0, 0], ["Al", "4e", 0.2105, 0.2458, 0.8824], ["P", "4e", 0.1145, 0.2477, 0.671], ["P", "4e", 0.4585, 0.2255, 0.5943], ["O", "4e", 0.0213, 0.5255, 0.8828], ["O", "4e", 0.0361, 0.5154, 0.622], ["O", "4e", 0.1288, 0.2319, 0.2635], ["O", "4e", 0.2585, 0.2094, 0.0097], ["O", "4e", 0.3615, 0.2228, 0.6719], ["O", "4e", 0.3691, 0.5634, 0.385], ["O", "4e", 0.4601, 0.0506, 0.4099]], "relaxed_in": "r²SCAN+U (U = 3 eV on Cu)", "starting_structure": "a guess, made by putting other elements into another crystal's structure, and relaxing or resizing it with learned potentials"}, "ground_state": {"method": "r²SCAN+U", "program": "our DFT code", "energy_above_hull_meV_per_atom": 0, "magnetic_order": "antiferromagnetic", "kind_of_order_is_decided_in_this_method": false}, "notes_on_the_results": {"notes": ["The basins leave out 2% of the cell, where the density is under 0.001 electrons per bohr³.", "The remaining notes are on the crystal's structure and ground state.", "The magnetic order is undecided, since the lowest states are too close to rank with confidence.", "The gap depends on the order: in r²SCAN+U and on the same k-points, another state, with a net moment of 1.0 μB per formula unit, has a gap that is 0.11 eV narrower."]}, "run_times": {"this_property": ["Our DFT code, r²SCAN+U single point with Bader charges (42 atoms, 80 k-points, spin-polarised): 1.7 min on 16 vCPUs (AMD EPYC)."]}}